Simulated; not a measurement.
{"formula": "AgNbO3", "space_group": "Pbcm", "property": "the gap and the moments in a hybrid functional", "method": {"name": "a hybrid functional, starting from the crystal as relaxed in r²SCAN", "program": "dft", "settings": {"hybrid": "PBE0"}, "run_in": "PBE0", "as_run": ["The DFT code calculated the crystal as relaxed in r²SCAN, with no atom moved, in PBE0, which has 25% exact exchange at every range, with the rest of exchange and correlation from PBE."], "in_general": "Bands and any moments are made self-consistent in the hybrid from the ground state's magnetic order, with atoms held and without spin–orbit coupling. The less a crystal screens, the more exact exchange it needs. In our tests against 125 nonmagnetic solids' measured gaps, HSE06 was mostly nearer where PBE0 gave under 5 eV, which averaged 0.5 too wide. PBE0 was nearer above. Beyond 6.5 eV both fell short. The DFT code gives the levels and the moments, and our own scripts find the band edges among them."}, "notes": ["The DFT code calculated the crystal as relaxed in r²SCAN, with no atom moved, in PBE0, which has 25% exact exchange at every range, with the rest of exchange and correlation from PBE."], "structure": {"cell": {"a": 5.575, "b": 5.639, "c": 15.579}, "sites": [["Ag", "4c", 0.2414, 0.25, 0], ["Ag", "4d", 0.2377, 0.2201, 0.25], ["Nb", "8e", 0.2565, 0.7182, 0.125], ["O", "4c", 0.8088, 0.25, 0], ["O", "4d", 0.3052, 0.7714, 0.25], ["O", "8e", 0.0415, 0.034, 0.6398], ["O", "8e", 0.461, 0.0413, 0.1102]], "relaxed_in": "r²SCAN", "starting_structure": "a measured one from the Crystallography Open Database"}, "values": {"band_gap_by_PBE0_in_eV": 3.9}, "notes_on_the_results": {"notes": ["Band gap (PBE0): 3.90 eV, indirect, from a point near k = (0.45, 0.15, 0) to a point near k = (0.5, 0.48, 0). The least direct gap is 3.95 eV, at a point near k = (0.5, 0.47, 0). r²SCAN's own gap is 2.09 eV, and its least direct gap is 2.13 eV. Here k is in the reciprocal axes of the conventional cell."]}, "run_times": {"this_calculation": ["PBE0 single point with band energies (40 atoms, 18 k-points, bands at 11 k-points): 2.1 min on 16 vCPUs (AMD EPYC)."]}}